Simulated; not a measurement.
{"formula": "YScCS", "space_group": "R3m", "property": "Bader charges", "method": {"name": "r²SCAN, with Bader's analysis of the density", "program": "our DFT code", "known_error": "In our tests on over 100 crystals, our DFT code's and VASP's mean charges of an element differed by 0.01 e in the median, and by about 0.3 e at most, in perchlorates, where our DFT code's match a calculation with all the electrons."}, "notes": ["A Bader charge is not an oxidation state: in a salt it's usually smaller, and in an alloy it also counts how the atoms share the space.", "Our own script averages the atoms' charges, and gives any maximum of the density on a bond between two like atoms of a non-metal or metalloid to those atoms.", "Electrons between the atoms, as in an electride, count as an atom's unless the density has a maximum there."], "caution": "The crystal's structure or ground state is in some doubt; see the notes after the results.", "structure": {"cell": {"a": 3.591, "c": 18.405}, "sites": [["Y", "3a", 0, 0, 0], ["Sc", "3a", 0, 0, 0.4729], ["C", "3a", 0, 0, 0.7399], ["S", "3a", 0, 0, 0.2306]], "relaxed_in": "r²SCAN", "starting_structure": "a calculated one from the Alexandria database"}, "values": {"mean_charges_e": {"Y": 1.85, "Sc": 1.79, "C": -2.21, "S": -1.43}, "mean_basin_volumes_Å3": {"Y": 13.8, "Sc": 10.2, "C": 19.5, "S": 25.0}}, "ground_state": {"method": "r²SCAN", "program": "our DFT code", "energy_above_hull_meV_per_atom": 33, "magnetic_order": "none"}, "notes_on_the_results": {"notes": ["The remaining notes are on the crystal's structure and ground state.", "The ground state's bands, in r²SCAN, touch or overlap only slightly, and that functional can close a real gap."]}, "run_times": {"this_property": ["Our DFT code, r²SCAN single point with Bader charges (4 atoms, 4,000 k-points): 30 s on 4 vCPUs (Intel Xeon)."]}}